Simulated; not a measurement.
{"formula": "Na2BSO4F3", "space_group": "P-1", "property": "electronic permittivity and Born charges", "method": {"name": "HSE06 perturbation theory, with the ions held, on the structure from r²SCAN", "program": "dft", "known_error": "In our tests of HSE06 on 19 crystals without moments, the electronic permittivity was typically 2% from the measured one, and at worst 35% too low."}, "notes": ["The indices and the reflectance, at normal incidence, hold well below the gap and above the vibrations, and the polarisability is by Clausius and Mossotti's relation. A single permittivity is a mean over directions, and the single index and the reflectance follow from the mean electronic permittivity. The principal indices are listed lowest first, and the birefringence is their spread.", "Tensors have x along a and y in the plane of a and b, and a Born tensor is that of the atom at its site's listed position, with a row for each direction of the field. An element's sites are numbered in the structure's order.", "The structure's stability wasn't tested in HSE06.", "The remaining notes are on the crystal's structure and ground state.", "The gap in r²SCAN is typically 20 to 30% too narrow, by our tests."], "structure": {"cell": {"a": 6.567, "b": 6.574, "c": 6.594, "alpha": 83.92, "beta": 66.82, "gamma": 83.27}, "sites": [["Na", "2i", 0.2386, 0.4155, 0.2644], ["Na", "2i", 0.2263, 0.8488, 0.8895], ["B", "2i", 0.3395, 0.8848, 0.3562], ["S", "2i", 0.269, 0.354, 0.775], ["O", "2i", 0.1487, 0.2022, 0.9467], ["O", "2i", 0.1437, 0.4504, 0.6462], ["O", "2i", 0.3501, 0.5031, 0.8702], ["O", "2i", 0.4745, 0.2391, 0.6042], ["F", "2i", 0.1778, 0.9196, 0.5633], ["F", "2i", 0.2593, 0.7812, 0.2316], ["F", "2i", 0.4103, 0.0737, 0.2405]], "relaxed_in": "r²SCAN", "starting_structure": "a calculated one from the Materials Project"}, "values": {"electronic_permittivity": 2.02, "refractive_index": 1.42, "principal_refractive_indices": [1.416, 1.417, 1.432], "birefringence": 0.016, "reflectance_below_the_gap": 0.03, "electronic_polarisability_Å3_per_formula_unit": 7.86, "electronic_permittivity_tensor": [[2.03, -0.02, -0.01], [-0.02, 2.02, 0.01], [-0.01, 0.01, 2.01]], "born_charges_e": [{"site": "Na1", "mean": 1.15, "tensor": [[1.2, 0, 0.09], [-0.02, 1.07, 0.01], [0.12, 0.01, 1.18]]}, {"site": "Na2", "mean": 1.12, "tensor": [[1.04, 0.08, -0.03], [0.09, 1.21, 0], [-0.06, -0.04, 1.11]]}, {"site": "B", "mean": 2.38, "tensor": [[2.48, -0.2, 0.13], [-0.29, 2.5, -0.1], [-0.24, 0.21, 2.17]]}, {"site": "S", "mean": 3.25, "tensor": [[3.27, -0.1, -0.22], [-0.07, 3.27, 0.12], [-0.01, -0.03, 3.2]]}, {"site": "O1", "mean": -1.27, "tensor": [[-1.07, -0.25, 0.35], [-0.19, -1.35, 0.37], [0.29, 0.46, -1.39]]}, {"site": "O2", "mean": -1.25, "tensor": [[-1.51, 0.31, -0.41], [0.34, -1.01, 0.23], [-0.38, 0.2, -1.22]]}, {"site": "O3", "mean": -1.28, "tensor": [[-1.27, -0.37, -0.18], [-0.46, -1.45, -0.33], [-0.24, -0.28, -1.11]]}, {"site": "O4", "mean": -1.43, "tensor": [[-1.68, 0.72, 0.37], [0.74, -1.44, -0.33], [0.45, -0.4, -1.18]]}, {"site": "F1", "mean": -0.88, "tensor": [[-0.73, 0.1, 0.23], [0.11, -0.69, -0.17], [0.27, -0.18, -1.22]]}, {"site": "F2", "mean": -0.89, "tensor": [[-1.06, -0.24, -0.36], [-0.18, -0.82, -0.15], [-0.26, -0.18, -0.79]]}, {"site": "F3", "mean": -0.9, "tensor": [[-0.68, -0.04, 0.03], [-0.08, -1.29, 0.35], [0.06, 0.23, -0.74]]}]}, "ground_state": {"method": "r²SCAN", "program": "dft", "energy_above_hull_meV_per_atom": 0, "magnetic_order": "none"}, "run_times": {"this_property": ["HSE06 single point (22 atoms, 12 k-points): 10 s on 16 vCPUs (AMD EPYC).", "HSE06 DFPT permittivity and Born charges with their ground state (22 atoms, 12 k-points, further k-points of its own for the field's response): 89 s on 16 vCPUs (Intel Xeon).", "Together these used 26 vCPU-minutes."]}}